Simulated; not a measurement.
{"formula": "NiSiSb", "space_group": "P2_1/c", "property": "relaxed structure and formation energy", "method": {"name": "r²SCAN", "program": "dft", "known_error": "On compounds other than oxides and halides in our tests, it missed measured formation enthalpies by 0.06 eV per atom and volumes by 1.6% on average. Its competing phases and elements may have used any of our builds. Put on one zero, their energies agreed within 0.13 meV per atom in nine of ten, but about one magnetic run in fifty ended in another state."}, "notes": ["A learned potential took the relaxation's first steps, and DFT finished it. No distortion of lower symmetry was looked for, except any that an order of spins or orbitals brings, so the crystal may be unstable against one.", "The values with spin–orbit coupling rest on a further run, with no atom moved. All the others leave it out.", "The hull is built from a list of measured and predicted phases of these elements, in the same method. Most of those were relaxed by a learned potential and then loosely by DFT, which in a few left the potential's cell as it was.", "In our tests the cohesive energies of 22 transition metals missed by 0.4 eV per atom on average, and a compound carries its elements' errors in proportion.", "The states at the Fermi level are averaged over about 0.1 eV.", "The formation energy is relative to ferromagnetic fcc Ni, diamond Si and rhombohedral Sb."], "values": {"formation_energy_eV_per_atom": -0.135, "energy_above_hull_meV_per_atom": 181, "cohesive_energy_eV_per_atom": 4.09, "band_gap_eV": 0.0, "states_at_fermi_level_per_eV_per_atom": 0.11, "unenhanced_sommerfeld_coefficient_mJ_per_K2_per_mol_of_atoms": 0.27, "density_g_per_cm3": 6.76, "volume_Å3_per_atom": 17.08, "magnetic_order": "none", "formation_energy_with_spin_orbit_eV_per_atom": -0.133, "band_gap_with_spin_orbit_eV": 0.0, "states_at_fermi_level_with_spin_orbit_per_eV_per_atom": 0.11, "dimensions_of_bonding": 3, "is_polar": false, "nearest_neighbours_Å": {"Ni–Si": 2.3, "Ni–Sb": 2.57}, "neighbours": {"Ni": "3 Si (1 at 2.30, 1 at 2.31 and 1 at 2.32 Å), 3 Sb (1 at 2.57, 1 at 2.58 and 1 at 2.60 Å) and 1 Ni at 2.65 Å", "Si": "3 Ni (1 at 2.30, 1 at 2.31 and 1 at 2.32 Å) and 3 Sb (1 at 2.63, 1 at 3.07 and 1 at 3.18 Å)", "Sb": "3 Ni (1 at 2.57, 1 at 2.58 and 1 at 2.60 Å) and 3 Si (1 at 2.63, 1 at 3.07 and 1 at 3.18 Å)"}, "shortest_distances_of_other_pairs_Å": {"Si–Si": 3.34, "Sb–Sb": 3.47}, "lowest_mixture_of_other_formulas": [{"formula": "NiSi", "space_group": "Pnma", "share_of_atoms": 0.667, "formation_energy_eV_per_atom": -0.475, "structure_is_from": "the Materials Project"}, {"formula": "Sb", "share_of_atoms": 0.333}], "energy_above_that_mixture_meV_per_atom": 181}, "structure": {"cell": {"a": 6.242, "b": 6.098, "c": 6.215, "beta": 119.95}, "sites": [["Ni", "4e", 0.21, 0.0116, -0.0032], ["Si", "4e", 0.1475, 0.1485, 0.3078], ["Sb", "4e", 0.3412, 0.6228, 0.1884]], "relaxed_in": "r²SCAN", "before_relaxation": {"source": "a guess, made by putting other elements into a known structure and scaling its cell", "space_group": "P2_1/c", "cell": {"a": 6.278, "b": 6.13, "c": 6.289, "beta": 119.96}, "sites": [["Ni", "4e", 0.2166, 0.0047, 0.0033], ["Si", "4e", 0.1507, 0.1506, 0.3131], ["Sb", "4e", 0.3451, 0.628, 0.1987]]}}, "notes_on_the_results": {"notes": ["Another structure of this formula, one built by analogy with a form of PtSiSb, in space group Pbca, lies 12 meV per atom below the crystal. That structure has a formation energy of −0.148 eV per atom and 17.0 Å³ per atom, and is listed with 24 atoms in its primitive cell. On its own mesh of k-points, that structure's gap is zero in r²SCAN.", "No lower state came from starting with parallel spins.", "It has no gap, as the valence and conduction bands overlap, by at least 0.55 eV.", "With spin–orbit coupling it has no gap, as the valence and conduction bands overlap by at least 0.54 eV. Without it there is none, as they overlap by at least 0.55 eV. The two overlaps come from different k-points, so a change in them needn't all be the coupling's."]}, "run_times": {"relaxation_and_ground_state": ["The learned potential PET-OMat, first guess at the structure, which DFT may not use (12 atoms): 9 s on 4 vCPUs (AMD EPYC).", "r²SCAN single point, 2 runs (12 atoms): 13 s (180 k-points, light settings) and 20 s (48 k-points, spin-polarised) on 4 vCPUs (AMD EPYC).", "r²SCAN single point, 3 runs (12 atoms): from 8 s (180 k-points, spin-polarised, light settings) to 11 s (432 k-points) on 16 vCPUs (AMD EPYC), summing to 30 s.", "r²SCAN relaxation (12 atoms, 180 k-points, 8 steps): 14 s on 16 vCPUs (AMD EPYC).", "r²SCAN single point with band energies, 3 runs (12 atoms, 240 k-points): from 6 s (bands at 15 k-points) to 22 s (bands at 320 k-points) on 16 vCPUs (AMD EPYC), summing to 37 s.", "r²SCAN single point with density of states (12 atoms, 90 k-points, 720-point k-mesh for the density of states): 13 s on 16 vCPUs (AMD EPYC).", "r²SCAN+SOC single point with density of states (12 atoms, 90 k-points, 720-point k-mesh for the density of states): 53 s on 16 vCPUs (AMD EPYC).", "r²SCAN+SOC single point with band energies (12 atoms, 90 k-points, bands at 14 k-points): 16 s on 16 vCPUs (AMD EPYC).", "Together these used 46 vCPU-minutes."]}}